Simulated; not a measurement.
{"formula": "RbMnAs2O7", "space_group": "P-1", "property": "altermagnetism and spin splitting", "method": {"name": "r²SCAN+U (U = 1.7 eV on Mn)", "program": "dft", "known_error": "Its classing of a given order agreed with a second analysis for all 137 antiferromagnets in our tests, so it is as sure as the calculated order and structure."}, "notes": ["The remaining notes are on the crystal's structure and ground state.", "In our tests on oxides, the gap in r²SCAN with a U missed measured ones by 0.5 eV on average, and was about as often too wide as too narrow.", "r²SCAN+U can choose the wrong magnetic order, or give one to a crystal that really has none."], "structure": {"cell": {"a": 6.286, "b": 6.361, "c": 8.724, "alpha": 96.4, "beta": 102.11, "gamma": 103.28}, "sites": [["Rb", "1a", 0, 0, 0], ["Rb", "1b", 0, 0, 0.5], ["Mn", "2i", 0.3825, 0.6883, 0.2281], ["As", "2i", 0.1695, 0.4739, 0.8079], ["As", "2i", 0.4883, 0.2421, 0.3341], ["O", "2i", 0.0934, 0.6843, 0.2737], ["O", "2i", 0.2272, 0.6277, 0.6558], ["O", "2i", 0.2142, 0.6463, 0.973], ["O", "2i", 0.3218, 0.2864, 0.81], ["O", "2i", 0.3288, 0.3778, 0.2226], ["O", "2i", 0.4297, 0.9976, 0.2188], ["O", "2i", 0.4522, 0.2397, 0.5155]], "relaxed_in": "r²SCAN+U (U = 1.7 eV on Mn)", "starting_structure": "a guess, made by putting other elements into another crystal's structure, and relaxing or resizing it with learned potentials"}, "values": {"is_altermagnet": false, "largest_spin_moment_within_a_sphere_μB": 3.36}, "ground_state": {"method": "r²SCAN+U", "program": "dft", "energy_above_hull_meV_per_atom": 0, "magnetic_order": "antiferromagnetic"}, "notes_on_the_results": {"notes": ["In the calculated order, spins are opposed in all of the Mn–Mn pairs at 5.07 Å and in all at 5.41 Å. The real crystal's pattern can be another.", "It isn't an altermagnet, since an inversion takes one spin's atoms to the other's, which makes the two spins' bands the same at every k-point. None of the orders that were searched is one."]}}